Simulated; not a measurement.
{"formula": "LiGeNbO5", "space_group": "Pnma", "property": "Seebeck coefficient against doping and temperature", "of": {"carriers": "electrons"}, "method": {"name": "Boltzmann equation at a constant relaxation time, on HSE06's bands with spin–orbit coupling, as our own script fitted them to its levels and r²SCAN's", "program": "The DFT code and BoltzTraP2 26.3.1", "known_error": "In our only tests with gaps over 1 eV in r²SCAN, on three oxides and TiCoSb, whose gaps reach 2.2 eV, it fell short of all 14 measured coefficients, typically by a third."}, "notes": ["BoltzTraP2 interpolated the bands from 111 k-points that symmetry leaves distinct, and misses further points near the edges by about 2 meV.", "Each mass is that of one parabolic band with as many electrons and the same conductivity or Seebeck coefficient.", "While one sign of carrier conducts, the coefficient depends on how the relaxation time changes with energy, and not on its length. The second set of values has scattering in proportion to the density of states, which in doped crystals missed measurements by more, nearly always falling short, and sometimes had the wrong sign.", "Doping only moves the Fermi level in the static crystal's bands, which is crude at 10²¹ per cm³. Phonon drag and polarons are left out, and whether the crystal can be so doped or so heated isn't calculated.", "The remaining notes are on the crystal's structure and ground state.", "In a wide-gap oxide of Ti, V, Nb, Ta, Mo or W, the gap in r²SCAN is typically 0 to 15% below the measured edge of absorption, by our tests."], "caution": "Some of these results are doubtful; see the notes after them.", "structure": {"cell": {"a": 7.77, "b": 6.713, "c": 7.519}, "sites": [["Li", "4a", 0, 0, 0], ["Ge", "4c", 0.1304, 0.25, 0.3671], ["Nb", "4c", 0.3381, 0.25, 0.7729], ["O", "4c", 0.1148, 0.25, 0.8369], ["O", "4c", 0.3152, 0.25, 0.4997], ["O", "4c", 0.444, 0.25, 0.0008], ["O", "8d", 0.1245, 0.0399, 0.232]], "relaxed_in": "r²SCAN", "starting_structure": "a measured one from the Crystallography Open Database"}, "values": {"net_doping_per_cm3": [1e+18, 1e+19, 1e+20, 1e+21], "seebeck_coefficient_microvolt_per_K": {"300 K": [-682, -484, -285, -92], "600 K": [-751, -552, -354, -164], "900 K": [-799, -601, -403, -210]}, "seebeck_coefficient_with_scattering_by_density_of_states_microvolt_per_K": {"300 K": [-665, -466, -267, -64], "600 K": [-718, -519, -321, -124], "900 K": [-771, -573, -375, -184]}, "seebeck_coefficient_by_axis_microvolt_per_K": {"a": {"300 K": [-677, -478, -280, -82], "600 K": [-724, -525, -326, -124], "900 K": [-755, -556, -358, -157]}, "b": {"300 K": [-685, -487, -288, -97], "600 K": [-764, -565, -368, -181], "900 K": [-816, -618, -420, -228]}, "c": {"300 K": [-762, -564, -369, -183], "600 K": [-854, -656, -457, -257], "900 K": [-878, -680, -482, -281]}}, "conductivity_over_relaxation_time_1e18_per_ohm_m_s": {"300 K": [0.013, 0.13, 1.3, 11], "600 K": [0.0096, 0.095, 0.94, 8.2], "900 K": [0.0073, 0.073, 0.72, 6.5]}, "conductivity_over_relaxation_time_by_axis_1e18_per_ohm_m_s": {"a": {"300 K": [0.015, 0.15, 1.5, 12], "600 K": [0.0099, 0.099, 0.97, 7.8], "900 K": [0.0063, 0.063, 0.62, 5.2]}, "b": {"300 K": [0.023, 0.23, 2.3, 21], "600 K": [0.019, 0.19, 1.8, 17], "900 K": [0.015, 0.15, 1.5, 14]}, "c": {"300 K": [0.00015, 0.0015, 0.015, 0.22], "600 K": [0.00024, 0.0024, 0.025, 0.28], "900 K": [0.00029, 0.0029, 0.029, 0.3]}}, "fermi_level_above_the_conduction_band_bottom_eV": {"300 K": [-0.15, -0.1, -0.03, 0.06], "600 K": [-0.36, -0.24, -0.12, 0.02], "900 K": [-0.58, -0.4, -0.22, -0.03]}, "conductivity_mass_in_electron_masses": {"300 K": [2.2, 2.2, 2.2, 2.6], "600 K": [3.0, 3.0, 3.0, 3.4], "900 K": [3.9, 3.9, 3.9, 4.3]}, "seebeck_mass_in_electron_masses": {"300 K": [4.3, 4.3, 4.2, 3.3], "600 K": [3.7, 3.7, 3.6, 3.5], "900 K": [3.6, 3.6, 3.5, 3.5]}, "highest_power_factor_over_relaxation_time_1e10_W_per_m_K2_s": {"300 K": 14, "600 K": 22, "900 K": 29}, "doping_at_that_power_factor_per_cm3": {"300 K": 3e+20, "600 K": 8e+20, "900 K": 1e+21}, "seebeck_coefficient_at_that_power_factor_microvolt_per_K": {"300 K": -180, "600 K": -178, "900 K": -210}, "gap_of_these_bands_eV": 5.25}, "ground_state": {"method": "r²SCAN", "program": "dft", "energy_above_hull_meV_per_atom": 5, "magnetic_order": "none"}, "notes_on_the_results": {"notes": ["The bands are r²SCAN's, corrected by a fit to HSE06's own levels at 38 k-points. Near the edges the fit misses a point that is left out of it by about 2 meV, on average.", "The bands have a gap of 5.25 eV, against a gap of 4.11 eV in r²SCAN with spin–orbit coupling.", "Within 0.3 eV of their bottom, the conduction bands have minima at the zone-boundary point k = (0, 0.5, 0.5) (one valley, shared by 2 bands), at a point near k = (0.1, 0.37, 0) (2 valleys, 0.16 eV higher) and at the zone-boundary point k = (0, 0.5, 0.5) (one valley, 0.20 eV higher). Here k is in the reciprocal axes of the conventional cell. Valleys with a barrier of under 15 meV between them count as one.", "The values without an axis are for grains of all orientations side by side. It can conduct under 5% as well along c as it does at best, so the coefficient there is of little use.", "The highest power factor is sought among the dopings of 10¹⁷ to 10²¹ per cm³ that give the coefficient the carriers' own sign, and leave the Fermi level within 0.5 eV of the gap. At 900 K it is still rising at one of those limits."]}, "run_times": {"this_property": ["r²SCAN+SOC single point with band energies, 5 runs (32 atoms, 36 k-points): from 24 s (bands at 4 k-points) to 1.7 min (bands at 62 k-points) on 16 vCPUs (Intel Xeon), summing to 5.0 min.", "Gaussian-process model of a hybrid's correction to the bands, 3 runs: 1 to 2 s each on 4 vCPUs (AMD EPYC), summing to 5 s.", "HSE06+SOC single point with band energies, 5 runs (32 atoms, 3×3×3 k-mesh, bands at 6 k-points, light settings): 5.6 to 10 min each on 16 vCPUs (Intel Xeon), summing to 39 min.", "BoltzTraP2, band interpolation and Boltzmann transport (32 atoms, 32 bands, 111 irreducible k-points): 6 s on 4 vCPUs (AMD EPYC).", "BoltzTraP2, band interpolation and search for valleys (32 atoms, 32 bands, 111 irreducible k-points): 2 s on 4 vCPUs (AMD EPYC).", "Together these used 12 vCPU-hours."]}}